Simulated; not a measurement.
{"formula": "Ag2PbTiF8", "space_group": "P2/m", "property": "Bader charges", "method": {"name": "r²SCAN, with Bader's analysis of the density", "program": "our DFT code", "known_error": "In our tests on over 100 crystals, our DFT code's and VASP's mean charges of an element differed by 0.01 e in the median, and by about 0.3 e at most, in perchlorates, where our DFT code's match a calculation with all the electrons."}, "notes": ["Sites are numbered by element in the order of the structure's list, and are given only where an element's atoms differ by 0.05 e or more.", "A Bader charge is not an oxidation state: in a salt it's usually smaller, and in an alloy it also counts how the atoms share the space.", "Our own script averages the atoms' charges, and gives any maximum of the density on a bond between two like atoms of a non-metal or metalloid to those atoms.", "The values leave out spin–orbit coupling.", "The remaining notes are on the crystal's structure and ground state.", "r²SCAN puts Cu's and Ag's filled d levels too high, so such a compound's gap is typically 1 to 2 eV too narrow, and can close."], "values": {"mean_charges_e": {"Ag": 0.82, "Pb": 1.64, "Ti": 2.53, "F": -0.73}, "charges_of_unlike_sites_e": {"F1": -0.77, "F2": -0.69, "F3": -0.72}, "mean_basin_volumes_Å3": {"Ag": 20.2, "Pb": 22.0, "Ti": 6.5, "F": 13.8}}, "structure": {"cell": {"a": 4.399, "b": 7.411, "c": 5.56, "beta": 96.06}, "sites": [["Ag", "2i", 0, 0.254, 0], ["Pb", "1g", 0.5, 0, 0.5], ["Ti", "1h", 0.5, 0.5, 0.5], ["F", "2m", 0.0014, 0, 0.2576], ["F", "2n", 0.1403, 0.5, 0.292], ["F", "4o", 0.376, 0.3108, 0.6964]], "relaxed_in": "r²SCAN", "starting_structure": "a calculated one from the Alexandria database"}, "ground_state": {"method": "r²SCAN", "program": "our DFT code", "energy_above_hull_meV_per_atom": 53, "magnetic_order": "none"}, "run_times": {"this_property": ["Our DFT code, r²SCAN single point with Bader charges (12 atoms, 224 k-points): 38 s on 4 vCPUs (Intel Xeon)."]}}